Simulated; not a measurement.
{"formula": "TiNb2O7", "space_group": "Cm", "property": "Seebeck coefficient against doping and temperature", "of": {"carriers": "electrons"}, "method": {"name": "Boltzmann equation at a constant relaxation time, on r²SCAN's bands with spin–orbit coupling", "program": "The DFT code and BoltzTraP2 26.3.1", "known_error": "In our only tests with gaps over 1 eV in r²SCAN, on three oxides and TiCoSb, whose gaps reach 2.2 eV, it fell short of all 14 measured coefficients, typically by a third. Our checks add no k-points between the lines that a note describes, so a value can occasionally be off by several times what they show, above all where many bands cross near an edge, as in a supercell."}, "notes": ["Each mass is that of one parabolic band with as many electrons and the same conductivity or Seebeck coefficient.", "While one sign of carrier conducts, the coefficient depends on how the relaxation time changes with energy, and not on its length. The second set of values has scattering in proportion to the density of states, which in doped crystals missed measurements by more, nearly always falling short, and sometimes had the wrong sign.", "The highest power factor is sought among the dopings of 10¹⁷ to 10²¹ per cm³ that give the coefficient the carriers' own sign, and leave the Fermi level within 0.5 eV of the gap.", "Doping only moves the Fermi level in the static crystal's bands, which is crude at 10²¹ per cm³. Phonon drag and polarons are left out, and whether the crystal can be so doped or so heated isn't calculated.", "The remaining notes are on the crystal's structure and ground state.", "The gap in r²SCAN is typically 20 to 30% too narrow, by our tests."], "caution": "Some of these results are doubtful; see the notes after them.", "values": {"net_doping_per_cm3": [1e+18, 1e+19, 1e+20, 1e+21], "seebeck_coefficient_microvolt_per_K": {"300 K": [-542, -345, -160, -13], "600 K": [-614, -416, -220, -50], "900 K": [-661, -463, -266, -96]}, "seebeck_coefficient_with_scattering_by_density_of_states_microvolt_per_K": {"300 K": [-492, -296, -122, 26], "600 K": [-580, -383, -191, -4], "900 K": [-625, -427, -230, -39]}, "seebeck_coefficient_by_axis_microvolt_per_K": {"best conducting": {"300 K": [-551, -354, -170, -3], "600 K": [-623, -425, -228, -41], "900 K": [-665, -467, -270, -91]}, "second": {"300 K": [-529, -332, -142, -53], "600 K": [-588, -390, -192, -60], "900 K": [-637, -439, -243, -90]}, "third": {"300 K": [-505, -307, -114, -143], "600 K": [-584, -386, -196, -154], "900 K": [-672, -475, -286, -161]}}, "conductivity_over_relaxation_time_1e18_per_ohm_m_s": {"300 K": [0.024, 0.24, 2.4, 13], "600 K": [0.021, 0.2, 2.0, 12], "900 K": [0.016, 0.16, 1.5, 9.8]}, "conductivity_over_relaxation_time_by_axis_1e18_per_ohm_m_s": {"best conducting": {"300 K": [0.051, 0.51, 5.1, 35], "600 K": [0.047, 0.47, 4.6, 29], "900 K": [0.037, 0.37, 3.6, 24]}, "second": {"300 K": [0.016, 0.16, 1.4, 3.6], "600 K": [0.011, 0.11, 1.0, 4.1], "900 K": [0.0076, 0.075, 0.7, 3.8]}, "third": {"300 K": [0.0063, 0.062, 0.5, 1.4], "600 K": [0.0038, 0.038, 0.33, 2.0], "900 K": [0.0028, 0.028, 0.26, 2.0]}}, "fermi_level_above_the_conduction_band_bottom_eV": {"300 K": [-0.1, -0.04, 0.04, 0.24], "600 K": [-0.25, -0.13, 0.0, 0.21], "900 K": [-0.44, -0.26, -0.07, 0.17]}, "conductivity_mass_in_electron_masses": {"300 K": [1.2, 1.2, 1.2, 2.1], "600 K": [1.4, 1.4, 1.4, 2.4], "900 K": [1.8, 1.8, 1.9, 2.9]}, "seebeck_mass_in_electron_masses": {"300 K": [1.5, 1.5, 1.4, 0.43], "600 K": [1.3, 1.3, 1.2, 0.84], "900 K": [1.2, 1.2, 1.2, 1.1]}, "highest_power_factor_over_relaxation_time_1e10_W_per_m_K2_s": {"300 K": 6.0, "600 K": 10, "900 K": 13}, "doping_at_that_power_factor_per_cm3": {"300 K": 1e+20, "600 K": 2e+20, "900 K": 3e+20}, "seebeck_coefficient_at_that_power_factor_microvolt_per_K": {"300 K": -154, "600 K": -179, "900 K": -185}, "gap_of_these_bands_eV": 2.52}, "structure": {"cell": {"a": 20.558, "b": 3.809, "c": 11.908, "beta": 120.61}, "sites": [["Ti", "2a", 0, 0, 0], ["Ti", "2a", 0.2161, 0, 0.728], ["Ti", "2a", 0.5937, 0, 0.725], ["Nb", "2a", 0.1106, 0, 0.3647], ["Nb", "2a", 0.1772, 0, 0.9891], ["Nb", "2a", 0.2931, 0, 0.3643], ["Nb", "2a", 0.3684, 0, 0.9897], ["Nb", "2a", 0.4126, 0, 0.7351], ["Nb", "2a", 0.4772, 0, 0.3646], ["O", "2a", 0.0013, 0, 0.3614], ["O", "2a", 0.0431, 0, 0.1683], ["O", "2a", 0.0839, 0, 0.9817], ["O", "2a", 0.1198, 0, 0.7646], ["O", "2a", 0.1669, 0, 0.5494], ["O", "2a", 0.193, 0, 0.3443], ["O", "2a", 0.2432, 0, 0.163], ["O", "2a", 0.2675, 0, 0.9433], ["O", "2a", 0.3165, 0, 0.7797], ["O", "2a", 0.3437, 0, 0.5578], ["O", "2a", 0.3922, 0, 0.3744], ["O", "2a", 0.4184, 0, 0.17], ["O", "2a", 0.4667, 0, 0.9569], ["O", "2a", 0.5035, 0, 0.7405], ["O", "2a", 0.5424, 0, 0.5525], ["O", "2a", 0.5832, 0, 0.3574], ["O", "2a", 0.6654, 0, 0.9398], ["O", "2a", 0.6946, 0, 0.7358], ["O", "2a", 0.7924, 0, 0.356], ["O", "2a", 0.8907, 0, 0.9834], ["O", "2a", 0.9214, 0, 0.7829]], "relaxed_in": "r²SCAN", "starting_structure": "a calculated one from the Materials Project"}, "ground_state": {"method": "r²SCAN", "program": "dft", "energy_above_hull_meV_per_atom": 9, "magnetic_order": "none"}, "notes_on_the_results": {"notes": ["The bands have a gap of 2.52 eV, against a gap of 2.52 eV without spin–orbit coupling.", "Within 0.3 eV of their bottom, the conduction bands have minima at Γ (one valley), at the zone-boundary point k = (0, 0, 0.5) (one valley, 0.22 eV higher) and at a point near k = (0.99, 0.27, 0.01) (2 valleys, 0.28 eV higher). Here k is in the reciprocal axes of the conventional cell. Valleys with a barrier of under 15 meV between them count as one. Where two bands cross, the interpolation can make the crossing look like a valley.", "The sums count the calculated bands' states within 1.2 eV of the band edges, with BoltzTraP2's limit on the Fermi function's argument (fd._FD_XMAX) set to 60. For the second set, our script finds the mean squared velocity at each energy in bins of 0.005 meV, on up to eight randomly shifted k-meshes.", "BoltzTraP2 interpolated the bands from 210 k-points that symmetry leaves distinct, and misses further points near the edges by about 1 meV. The crystal's lattice planes lie up to 10.2 Å apart, so each k-point near a band edge was put on a line of 12 across the zone, at right angles to those planes. As a check, the sums were repeated with lines of half as many, and with a Fourier series that is smoother from one line to the next, each time with other random shifts. That changes the given tables of Seebeck coefficients and conductivities by 2% or less, with a coefficient's size taken as at least 86 μV/K and at most 500.", "The values without an axis are for grains of all orientations side by side. In so low a symmetry the axes are the conductivity's principal ones, which are found anew at each doping and temperature. It can conduct under 5% as well along the third as it does at best, so the coefficient there is of little use."]}, "run_times": {"this_property": ["r²SCAN+SOC single point with band energies, 2 runs (30 atoms, 24 k-points): 67 s (bands at 36 k-points) and 69 s (bands at 83 k-points) on 16 vCPUs.", "r²SCAN+SOC single point with band energies (30 atoms, 24 k-points, bands at 137 k-points): 3.9 min on 16 vCPUs (Intel Xeon).", "BoltzTraP2, band interpolation and Boltzmann transport, 3 runs (30 atoms, 44 bands): from 59 s to 75 s (both of those: 210 irreducible k-points) on 4 vCPUs (AMD EPYC), summing to 3.2 min.", "BoltzTraP2, band interpolation and search for valleys (30 atoms, 44 bands, 79 irreducible k-points): 4 s on 4 vCPUs (AMD EPYC).", "Together these used 1.9 vCPU-hours."]}}